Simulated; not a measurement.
{"formula": "C10H16ClNO", "space_group": "P2_1", "property": "effective masses", "method": {"name": "r²SCAN+rVV10 without spin–orbit coupling or phonons, as the bare bands' conductivity masses, averaged over each edge's carriers at 300 K", "program": "The DFT code and BoltzTraP2 26.3.1"}, "notes": ["A carrier's mass is the harmonic mean over directions.", "The distance to the next band is the least at one k-point, among the states within 0.1 eV of the edge.", "Values are capped at 50 mₑ. A heavier mass is only rough, and the interpolation's noise can make it far too light.", "The remaining notes are on the crystal's structure and ground state.", "In a crystal of molecules, the gap in r²SCAN+rVV10 was typically 35 to 45% narrower than by G₀W₀ in our tests."], "caution": "Some of these results are doubtful; see the notes after them.", "structure": {"cell": {"a": 7.135, "b": 6.122, "c": 12.126, "beta": 101.09}, "sites": [["C", "2a", 0.0438, 0, 0.3112], ["C", "2a", 0.1649, 0.3173, 0.9899], ["C", "2a", 0.2114, 0.6071, 0.456], ["C", "2a", 0.1972, 0.1623, 0.9119], ["C", "2a", 0.2235, 0.2769, 0.1043], ["C", "2a", 0.2277, 0.8812, 0.3041], ["C", "2a", 0.288, 0.9667, 0.9483], ["C", "2a", 0.3143, 0.0816, 0.1412], ["C", "2a", 0.3463, 0.9265, 0.0624], ["C", "2a", 0.3757, 0.0287, 0.2645], ["H", "2a", 0.015, 0.5742, 0.7698], ["H", "2a", 0.0715, 0.1299, 0.3736], ["H", "2a", 0.0633, 0.3895, 0.667], ["H", "2a", 0.0666, 0.6579, 0.4591], ["H", "2a", 0.0941, 0.4703, 0.9628], ["H", "2a", 0.1567, 0.193, 0.8225], ["H", "2a", 0.1983, 0.3971, 0.1655], ["H", "2a", 0.2102, 0.4711, 0.3982], ["H", "2a", 0.2011, 0.7409, 0.2474], ["H", "2a", 0.2859, 0.5598, 0.5395], ["H", "2a", 0.3288, 0.9143, 0.4774], ["H", "2a", 0.3155, 0.847, 0.8873], ["H", "2a", 0.4187, 0.7747, 0.0905], ["H", "2a", 0.4537, 0.7362, 0.4128], ["H", "2a", 0.5, 0.3076, 0.3236], ["H", "2a", 0.5102, 0.9362, 0.2749], ["O", "2a", 0.3966, 0.2119, 0.3369], ["N", "2a", 0.3171, 0.7913, 0.4172], ["Cl", "2a", 0.3058, 0.0734, 0.6306]], "relaxed_in": "r²SCAN+rVV10", "starting_structure": "a measured one from the Crystallography Open Database"}, "values": {"electron_mass_mₑ": 2.4, "electron_masses_by_direction_mₑ": {"along b": 1.6, "along a": 1.7, "normal to the ab plane": "over 50"}, "electron_density_of_states_mass_mₑ": 3.2, "effective_density_of_conduction_states_at_300_K_per_cm3": 1.4e+20, "conduction_bottom_at": "Γ", "distance_to_the_next_conduction_band_eV": 0.36, "hole_mass_mₑ": 5.0, "hole_masses_by_direction_mₑ": {"along a": 2.2, "along b": 7.3, "normal to the ab plane": "over 50"}, "hole_density_of_states_mass_mₑ": 5.9, "effective_density_of_valence_states_at_300_K_per_cm3": 3.6e+20, "valence_top_at": "Γ", "distance_to_the_next_valence_band_eV": 0.11}, "ground_state": {"method": "r²SCAN+rVV10", "program": "dft", "energy_above_hull_meV_per_atom": 128, "magnetic_order": "none"}, "notes_on_the_results": {"notes": ["Electrons, whose edge lies at Γ: 1.57 mₑ along b, 1.67 along a and 6600 normal to the ab plane, with a harmonic mean of 2.42. Their density-of-states mass, with all bands and valleys, is 3.16 mₑ. At the edge's own wavevector, the next band lies 0.58 eV higher. Among the states within 0.1 eV of the edge, that vertical distance falls to about 0.36 eV.", "Holes, whose edge lies at Γ: 2.25 mₑ along a, 7.33 along b and 74 normal to the ab plane, with a harmonic mean of 5.04. Their density-of-states mass, with all bands and valleys, is 5.91 mₑ. At the edge's own wavevector, the next band lies 0.14 eV lower. Among the states within 0.1 eV of the edge, that vertical distance falls to about 0.11 eV."], "on_the_method": {"known_error": "We have no test on crystals of molecules or on bands as narrow as its holes', whose masses depend strongly on the functional, and whose real carriers often hop as small polarons."}}, "run_times": {"this_property": ["r²SCAN+rVV10 single point with band energies, 6 runs (58 atoms, 18 k-points): from 9 s (bands at 1 k-point) to 94 s (bands at 320 k-points) on 16 vCPUs (AMD EPYC), summing to 4.4 min.", "BoltzTraP2, band interpolation and Boltzmann transport (58 atoms, 6 bands, 323 irreducible k-points): 3 s on 4 vCPUs (AMD EPYC).", "Together these used 71 vCPU-minutes."]}}